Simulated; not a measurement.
{"formula": "Ca2Ni3IrAs4", "space_group": "P-4m2", "property": "orbital make-up of the electronic states", "method": {"name": "r²SCAN, with Löwdin's projections of the states", "program": "our DFT code", "known_error": "In our tests on 61 crystals, our DFT code and VASP agreed within 0.05 eV on a centre and 1 point on a share nine times in ten, but another choice of orbitals often changes a share by 10 to 60% of itself, and typically moves a centre by 0.1 eV, or by 0.3 for an early metal's d and 0.7 for a metal's p."}, "notes": ["Our DFT code projects the states on free atoms' orbitals, made orthogonal by Löwdin's method, and our own script averages over energy, so counts and shares are approximate.", "A shell's centre is the mean energy of the middle 80% of its filled states, over all its element's atoms, and its marks are the means around their 10% and 90% points. Its count includes its share of the bonds, so a formally empty shell has one too.", "Energies are from the Fermi level, and states are counted down to −12 eV, or −17 for As 4s and As 4p. A shell may have gaps between its marks, so its centre is a mean and needn't be a level. Weight in a distant band can pull a mark far out, and the centre too.", "Densities of states are of both spins, and are converged to about 5%, except beside narrow peaks and in dips. Those at the Fermi level are averaged over about 0.1 eV, so beside a steep edge they take in its tail.", "The rest of the states lies in shells that aren't named, such as most elements' outer s, or in no orbital, as between the atoms. Most metals' empty p shells aren't projected on, so their neighbours' counts and shares take in part of that weight.", "The empty d shell of Ca is projected on for the shares, and not for the counts.", "The d shell of Ca is wide enough to take in part of the neighbours' states, so its weight at the Fermi level can be too high.", "These states are calculated without spin–orbit coupling, which would split Ir 5d.", "The remaining notes are on the crystal's structure and ground state.", "r²SCAN can give a metal moments that are too large, or that the real one lacks, and can choose the wrong order."], "caution": "The crystal's structure or ground state is in some doubt; see the notes after the results.", "structure": {"cell": {"a": 4.119, "c": 9.752}, "sites": [["Ca", "2g", 0, 0.5, 0.2551], ["Ni", "1a", 0, 0, 0], ["Ni", "2g", 0, 0.5, 0.62], ["Ir", "1b", 0.5, 0.5, 0], ["As", "1c", 0.5, 0.5, 0.5], ["As", "1d", 0, 0, 0.5], ["As", "2g", 0, 0.5, 0.8581]], "relaxed_in": "r²SCAN", "starting_structure": "a calculated one from the Alexandria database"}, "values": {"filled_shells": {"Ni 3d": {"electrons_per_atom": 8.9, "centre_eV": -2.26, "lower_mark_eV": -4.1, "upper_mark_eV": -1.1}, "Ir 5d": {"electrons_per_atom": 8.1, "centre_eV": -3.16, "lower_mark_eV": -5.4, "upper_mark_eV": -1.0}, "As 4s": {"electrons_per_atom": 1.7, "centre_eV": -11.89, "lower_mark_eV": -13.4, "upper_mark_eV": -6.0}, "As 4p": {"electrons_per_atom": 3.9, "centre_eV": -4.36, "lower_mark_eV": -6.6, "upper_mark_eV": -1.0}}, "states_at_the_fermi_level_per_eV_per_atom": 0.53, "mean_states_per_eV_per_atom_in_ranges_from_the_fermi_level": {"−1.5 to 0 eV": 0.62, "−0.3 to 0 eV": 0.54, "0 to 0.3 eV": 0.41, "0 to 1.5 eV": 0.39}, "shares_at_the_fermi_level_percent": {"Ni 3d": 31, "As 4p": 29, "Ir 5d": 17, "Ca 3d": 11, "As 4s": 4, "the rest": 7}, "states_at_the_fermi_level_per_eV_per_atom_of_its_element": {"Ca 3d": 0.29, "Ni 3d": 0.55, "Ir 5d": 0.89, "As 4s": 0.057, "As 4p": 0.39}}, "ground_state": {"method": "r²SCAN", "program": "our DFT code", "energy_above_hull_meV_per_atom": 35, "magnetic_order": "ferromagnetic", "kind_of_order_is_decided_in_this_method": false}, "notes_on_the_results": {"notes": ["Within 1.5 eV of the Fermi level the density of states, per eV and atom and averaged over about 0.1 eV, is highest (1.14) at the lower end of that range. Within 1.5 eV of the Fermi level it is lowest (0.25) at the upper end of that range.", "The remaining notes are on the crystal's structure and ground state.", "The magnetic order is undecided, since the lowest states are too close to rank with confidence."]}, "run_times": {"this_property": ["Our DFT code, r²SCAN single point with density of states, 2 runs (10 atoms, 324 k-points, 1,792-point k-mesh for the density of states, spin-polarised): 84 to 85 s each on 16 vCPUs (AMD EPYC).", "Of these, the runs added for the analysis of the shells (methods run: r²SCAN) used 23 vCPU-minutes.", "Of these, the runs added for the analysis of the Fermi level (methods run: r²SCAN) used 22 vCPU-minutes.", "A calculation may also rest on runs that weren't added for it."]}}